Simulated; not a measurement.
{"formula": "Cs2Au2Tl", "space_group": "C2/c", "property": "Mössbauer parameters", "of": {"nucleus": "197Au"}, "method": {"name": "r²SCAN", "program": "dft", "known_error": "Those of linear gold(I) were 11 to 38% too small, and those of square-planar gold(III) up to 1.9 mm/s off, most of all where the measured one is near zero."}, "notes": ["Spin–orbit coupling is left out, which can move the gradients at and beside Au and Tl. In our tests it moved some heavy elements' by next to nothing, and Bi's in Bi₂Se₃ by over half.", "The line was fitted to shifts from −1.47 to +2.45 mm/s, so one outside that range may be further off."], "structure": {"cell": {"a": 11.969, "b": 7.114, "c": 8.835, "beta": 104.24}, "sites": [["Cs", "8f", 0.143, 0.1362, 0.1287], ["Au", "8f", 0.1456, 0.3564, 0.4933], ["Tl", "4e", 0, 0.5967, 0.25]], "relaxed_in": "r²SCAN", "starting_structure": "a calculated one from the Alexandria database"}, "values": {"sites": {"Au": {"isomer_shift_mm_per_s": null, "quadrupole_splitting_mm_per_s": 2.07, "Vzz_1e21_V_per_m2": 18.9, "asymmetry": 0.42, "Vzz_axis": "at 90° to its shortest bond (to Au)"}}}, "ground_state": {"method": "r²SCAN", "program": "dft", "energy_above_hull_meV_per_atom": 46, "magnetic_order": "none"}, "notes_on_the_results": {"notes": ["The parameters are for atoms at rest. Velocities are for the γ ray of 77.3 keV. The splitting has the sign of eQVzz, for the ground level's tabulated quadrupole moment Q of +547 mb (Stone, IAEA, INDC(NDS)-0833, 2021).", "At Au the isomer shift comes out as +6.28 mm/s.", "By Löwdin's projections in the DFT code, Au's d orbitals hold 9.75 electrons, and dxy + dx²−y² − (dxz + dyz)/2 − dz² is −0.02, with z along the axis of Vzz. These counts move charge from anions to cations, so they compare only between sites with like neighbours, and to about 0.03 electron. A positive imbalance makes Vzz more positive, but uneven p orbitals, which aren't counted, often outweigh it.", "The isomer shift is against a source in Pt, from the density at the nucleus by a straight line that is fitted to the measured shifts of 12 sites. It misses those by nearly a fifth of their range, so the shift isn't given as a value."]}, "run_times": {"this_property": ["r²SCAN single point with electric field gradients (10 atoms, 1,152 k-points): 2.7 min on 16 vCPUs (Intel Xeon).", "r²SCAN single point with electric field gradients on a coarser k-mesh as a check (10 atoms, 567 k-points): 2.7 min on 4 vCPUs (Intel Xeon).", "r²SCAN single point (10 atoms, 245 k-points): 20 s on 16 vCPUs (Intel Xeon).", "Together these used 60 vCPU-minutes."]}}